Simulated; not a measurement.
{"series": "Pairs of H in oxygen vacancies in amorphous In–Ga–Zn oxides in which Zn is 2/3 of the cations", "what_changes": "how much of the rest is Ga, in place of In, and the rate of cooling where the members' names differ in it", "about": "These values are gathered from the members' own records, and the series may have further members that aren't given here. A pair of members is compared in the methods that have both. The methods disagree on it if two put it in opposite orders, each by more than any stated margin, and it's otherwise too close to tell if one is within that margin. Signs are counted likewise. A percentage is null where the mean size is within the margin. Agreement between methods doesn't show that they're right.", "quantities": [{"quantity": "the share of sites that aren't at charge +2 with the Fermi level at the conduction edge, before any hop, in %", "methods_and_checks": ["Plane-wave PAW DFT, in periodic amorphous cells of about 72 metal atoms that a learned potential quenched and r²SCAN relaxed. r²SCAN found the structures, and the hybrids are single points there. DD-PBE0 has 1/ε∞ of exact exchange, and HISS is a double range-separated hybrid. \"HSE06, relaxed\" is no single point, but has each structure converged again in HSE06. At each charge DFT relaxed starting structures about the site, and for a full shell that stayed there a learned potential proposed more. The lowest form at the site was taken, which needn't be the lowest in the cell. Where hops were searched, it then settled, step by step, into any lower minimum that it reaches with its electrons kept, either over less than 0.2 eV or, if that minimum is no hop away, by a way no higher than its lowest hop. Values are for the settled form unless they say otherwise. At charge 0 only forms with both H on metals were searched, and others may lie lower. At +2, which was searched less widely, the pair is H₂, or one H on metal with a hydroxyl near it. A formation energy has the Fermi level at the conduction edge, counts O from ½O₂ and H from ½H₂ at rest, and has Kumagai and Oba's correction for a charge's images. A level (q/q′) is the Fermi level at which those charges tie. Levels are counted from the same method's conduction edge in the perfect cell, with its atoms at rest, so a negative one is in the gap and a positive one in the band. A site that traps nothing in r²SCAN counts as a donor in the hybrids too, in which no search was made. From each method's conduction edge, 29 levels lay on average 0.57 eV higher in r²SCAN than in the RPA with G₀W₀'s edge, and 0.40 higher in HSE06 (19 and 14% of G₀W₀'s gap). DD-PBE0's and HISS's differed from the RPA's by 2 and 5% of it (root mean squares), though their gaps are 17% wider. In a larger sample r²SCAN's offset from the RPA was about 60% greater in Ga₂O₃ than in In-rich films, and HSE06's 35% (from seven and eight levels), so both probably understate a fall in levels with Ga. Shallow forms may ionise in a larger cell, and are commonest in films with little Ga. We found no measured thermodynamic level or formation energy of this defect in an amorphous film, so those and their trends with composition are unchecked. HSE06's gap of amorphous InGaZnO₄ is 21% under measured ones, and DD-PBE0's and HISS's are 8 to 9% over."], "members": [{"member": "In:Ga:Zn = 1:0:2, cooled at 10 K/ps", "note": "Of 7 sites.", "r²SCAN": 0.0, "HSE06": 0.0, "DD-PBE0": 0.0, "HISS": 0.0}, {"member": "In:Ga:Zn = 1:1:4, cooled at 10 K/ps", "note": "Of 6 sites.", "r²SCAN": 0.0, "HSE06": 0.0, "DD-PBE0": 50.0, "HISS": 33.0}, {"member": "In:Ga:Zn = 0:1:2, cooled at 30 K/ps", "note": "Of 7 sites.", "r²SCAN": 29.0, "HSE06": 43.0, "DD-PBE0": 100.0, "HISS": 86.0}], "agreement": {"margin": 29.0, "all methods": {"on_each_member's_sign": {"agree": 0, "disagree": 0, "too_close_to_tell": 3}, "on_each_pair's_order": {"agree": 0, "disagree": 0, "too_close_to_tell": 3}}, "HSE06 against r²SCAN": {"on_each_member's_sign": {"agree": 0, "disagree": 0, "too_close_to_tell": 3}, "on_each_pair's_order": {"agree": 0, "disagree": 0, "too_close_to_tell": 3}, "mean_difference": 4.67, "mean_absolute_difference_as_percent_of_the_mean_size": null, "mean_absolute_difference_in_changes_between_members_as_percent_of_their_mean_size": null}, "DD-PBE0 against r²SCAN": {"on_each_member's_sign": {"agree": 0, "disagree": 0, "too_close_to_tell": 3}, "on_each_pair's_order": {"agree": 0, "disagree": 0, "too_close_to_tell": 3}, "mean_difference": 40.3, "mean_absolute_difference_as_percent_of_the_mean_size": null, "mean_absolute_difference_in_changes_between_members_as_percent_of_their_mean_size": null}, "HISS against r²SCAN": {"on_each_member's_sign": {"agree": 0, "disagree": 0, "too_close_to_tell": 3}, "on_each_pair's_order": {"agree": 0, "disagree": 0, "too_close_to_tell": 3}, "mean_difference": 30.0, "mean_absolute_difference_as_percent_of_the_mean_size": null, "mean_absolute_difference_in_changes_between_members_as_percent_of_their_mean_size": null}}}, {"quantity": "the mean over sites of the level (+2/0) from the conduction edge, in eV", "methods_and_checks": ["Plane-wave PAW DFT, in periodic amorphous cells of about 72 metal atoms that a learned potential quenched and r²SCAN relaxed. r²SCAN found the structures, and the hybrids are single points there. DD-PBE0 has 1/ε∞ of exact exchange, and HISS is a double range-separated hybrid. \"HSE06, relaxed\" is no single point, but has each structure converged again in HSE06. At each charge DFT relaxed starting structures about the site, and for a full shell that stayed there a learned potential proposed more. The lowest form at the site was taken, which needn't be the lowest in the cell. Where hops were searched, it then settled, step by step, into any lower minimum that it reaches with its electrons kept, either over less than 0.2 eV or, if that minimum is no hop away, by a way no higher than its lowest hop. Values are for the settled form unless they say otherwise. At charge 0 only forms with both H on metals were searched, and others may lie lower. At +2, which was searched less widely, the pair is H₂, or one H on metal with a hydroxyl near it. A formation energy has the Fermi level at the conduction edge, counts O from ½O₂ and H from ½H₂ at rest, and has Kumagai and Oba's correction for a charge's images. A level (q/q′) is the Fermi level at which those charges tie. Levels are counted from the same method's conduction edge in the perfect cell, with its atoms at rest, so a negative one is in the gap and a positive one in the band. A site that has no such form, as one that traps nothing, has no value. Two sites of a cell that give the same values, as where they lead to one form, count once. The methods share their sites, so they can agree on a difference that is only the sites' scatter, and the margin is only about one standard error of a difference. From each method's conduction edge, 29 levels lay on average 0.57 eV higher in r²SCAN than in the RPA with G₀W₀'s edge, and 0.40 higher in HSE06 (19 and 14% of G₀W₀'s gap). DD-PBE0's and HISS's differed from the RPA's by 2 and 5% of it (root mean squares), though their gaps are 17% wider. In a larger sample r²SCAN's offset from the RPA was about 60% greater in Ga₂O₃ than in In-rich films, and HSE06's 35% (from seven and eight levels), so both probably understate a fall in levels with Ga. Shallow forms may ionise in a larger cell, and are commonest in films with little Ga. We found no measured thermodynamic level or formation energy of this defect in an amorphous film, so those and their trends with composition are unchecked. HSE06's gap of amorphous InGaZnO₄ is 21% under measured ones, and DD-PBE0's and HISS's are 8 to 9% over."], "members": [{"member": "In:Ga:Zn = 1:0:2, cooled at 10 K/ps", "note": "Over 7 of 7 sites, with a standard error of about 0.07.", "r²SCAN": 0.9, "HSE06": 0.76, "DD-PBE0": 0.45, "HISS": 0.4, "HSE06, relaxed": 0.73}, {"member": "In:Ga:Zn = 1:1:4, cooled at 10 K/ps", "note": "Over 5 of 6 sites, with a standard error of about 0.10.", "r²SCAN": 0.61, "HSE06": 0.42, "DD-PBE0": 0.03, "HISS": 0.05, "HSE06, relaxed": 0.39}, {"member": "In:Ga:Zn = 0:1:2, cooled at 30 K/ps", "note": "Over 7 of 7 sites, with a standard error of about 0.12.", "r²SCAN": 0.2, "HSE06": -0.05, "DD-PBE0": -0.56, "HISS": -0.41, "HSE06, relaxed": -0.06}], "agreement": {"margin": 0.17, "all methods": {"on_each_member's_sign": {"agree": 1, "disagree": 1, "too_close_to_tell": 1}, "on_each_pair's_order": {"agree": 3, "disagree": 0}}, "HSE06 against r²SCAN": {"on_each_member's_sign": {"agree": 2, "disagree": 0, "too_close_to_tell": 1}, "on_each_pair's_order": {"agree": 3, "disagree": 0}, "mean_difference": -0.193, "mean_absolute_difference_as_percent_of_the_mean_size": 33.9, "mean_absolute_difference_in_changes_between_members_as_percent_of_their_mean_size": 15.7}, "DD-PBE0 against r²SCAN": {"on_each_member's_sign": {"agree": 1, "disagree": 1, "too_close_to_tell": 1}, "on_each_pair's_order": {"agree": 3, "disagree": 0}, "mean_difference": -0.597, "mean_absolute_difference_as_percent_of_the_mean_size": 104.7, "mean_absolute_difference_in_changes_between_members_as_percent_of_their_mean_size": 44.3}, "HISS against r²SCAN": {"on_each_member's_sign": {"agree": 1, "disagree": 1, "too_close_to_tell": 1}, "on_each_pair's_order": {"agree": 3, "disagree": 0}, "mean_difference": -0.557, "mean_absolute_difference_as_percent_of_the_mean_size": 97.7, "mean_absolute_difference_in_changes_between_members_as_percent_of_their_mean_size": 15.7}, "HSE06, relaxed against r²SCAN": {"on_each_member's_sign": {"agree": 2, "disagree": 0, "too_close_to_tell": 1}, "on_each_pair's_order": {"agree": 3, "disagree": 0}, "mean_difference": -0.217, "mean_absolute_difference_as_percent_of_the_mean_size": 38.0, "mean_absolute_difference_in_changes_between_members_as_percent_of_their_mean_size": 12.9}}}, {"quantity": "the mean over sites of the level (+2/0) from the conduction edge once each charge has made the most downhill of its lowest few hops, if any, in eV", "methods_and_checks": ["Plane-wave PAW DFT, in periodic amorphous cells of about 72 metal atoms that a learned potential quenched and r²SCAN relaxed. r²SCAN found the structures, and the hybrids are single points there. DD-PBE0 has 1/ε∞ of exact exchange, and HISS is a double range-separated hybrid. \"HSE06, relaxed\" is no single point, but has each structure converged again in HSE06. At each charge DFT relaxed starting structures about the site, and for a full shell that stayed there a learned potential proposed more. The lowest form at the site was taken, which needn't be the lowest in the cell. Where hops were searched, it then settled, step by step, into any lower minimum that it reaches with its electrons kept, either over less than 0.2 eV or, if that minimum is no hop away, by a way no higher than its lowest hop. Values are for the settled form unless they say otherwise. At charge 0 only forms with both H on metals were searched, and others may lie lower. At +2, which was searched less widely, the pair is H₂, or one H on metal with a hydroxyl near it. A formation energy has the Fermi level at the conduction edge, counts O from ½O₂ and H from ½H₂ at rest, and has Kumagai and Oba's correction for a charge's images. A level (q/q′) is the Fermi level at which those charges tie. Levels are counted from the same method's conduction edge in the perfect cell, with its atoms at rest, so a negative one is in the gap and a positive one in the band. A site that has no such form, as one that traps nothing, has no value. Two sites of a cell that give the same values, as where they lead to one form, count once. The methods share their sites, so they can agree on a difference that is only the sites' scatter, and the margin is only about one standard error of a difference. From each method's conduction edge, 29 levels lay on average 0.57 eV higher in r²SCAN than in the RPA with G₀W₀'s edge, and 0.40 higher in HSE06 (19 and 14% of G₀W₀'s gap). DD-PBE0's and HISS's differed from the RPA's by 2 and 5% of it (root mean squares), though their gaps are 17% wider. In a larger sample r²SCAN's offset from the RPA was about 60% greater in Ga₂O₃ than in In-rich films, and HSE06's 35% (from seven and eight levels), so both probably understate a fall in levels with Ga. Shallow forms may ionise in a larger cell, and are commonest in films with little Ga. We found no measured thermodynamic level or formation energy of this defect in an amorphous film, so those and their trends with composition are unchecked. HSE06's gap of amorphous InGaZnO₄ is 21% under measured ones, and DD-PBE0's and HISS's are 8 to 9% over."], "members": [{"member": "In:Ga:Zn = 1:0:2, cooled at 10 K/ps", "note": "Over 7 of 7 sites, with a standard error of about 0.07.", "r²SCAN": 0.89, "HSE06": 0.73, "DD-PBE0": 0.43, "HISS": 0.38, "HSE06, relaxed": 0.7}, {"member": "In:Ga:Zn = 1:1:4, cooled at 10 K/ps", "note": "Over 5 of 6 sites, with a standard error of about 0.10.", "r²SCAN": 0.54, "HSE06": 0.34, "DD-PBE0": -0.05, "HISS": -0.03, "HSE06, relaxed": 0.31}, {"member": "In:Ga:Zn = 0:1:2, cooled at 30 K/ps", "note": "Over 7 of 7 sites, with a standard error of about 0.11.", "r²SCAN": 0.15, "HSE06": -0.1, "DD-PBE0": -0.6, "HISS": -0.43, "HSE06, relaxed": -0.11}], "agreement": {"margin": 0.16, "all methods": {"on_each_member's_sign": {"agree": 1, "disagree": 0, "too_close_to_tell": 2}, "on_each_pair's_order": {"agree": 3, "disagree": 0}}, "HSE06 against r²SCAN": {"on_each_member's_sign": {"agree": 2, "disagree": 0, "too_close_to_tell": 1}, "on_each_pair's_order": {"agree": 3, "disagree": 0}, "mean_difference": -0.203, "mean_absolute_difference_as_percent_of_the_mean_size": 38.6, "mean_absolute_difference_in_changes_between_members_as_percent_of_their_mean_size": 12.2}, "DD-PBE0 against r²SCAN": {"on_each_member's_sign": {"agree": 1, "disagree": 0, "too_close_to_tell": 2}, "on_each_pair's_order": {"agree": 3, "disagree": 0}, "mean_difference": -0.6, "mean_absolute_difference_as_percent_of_the_mean_size": 113.9, "mean_absolute_difference_in_changes_between_members_as_percent_of_their_mean_size": 39.2}, "HISS against r²SCAN": {"on_each_member's_sign": {"agree": 1, "disagree": 0, "too_close_to_tell": 2}, "on_each_pair's_order": {"agree": 3, "disagree": 0}, "mean_difference": -0.553, "mean_absolute_difference_as_percent_of_the_mean_size": 105.1, "mean_absolute_difference_in_changes_between_members_as_percent_of_their_mean_size": 9.5}, "HSE06, relaxed against r²SCAN": {"on_each_member's_sign": {"agree": 2, "disagree": 0, "too_close_to_tell": 1}, "on_each_pair's_order": {"agree": 3, "disagree": 0}, "mean_difference": -0.227, "mean_absolute_difference_as_percent_of_the_mean_size": 43.0, "mean_absolute_difference_in_changes_between_members_as_percent_of_their_mean_size": 9.5}}}, {"quantity": "the mean over sites of the formation energy at charge +2, in eV", "methods_and_checks": ["Plane-wave PAW DFT, in periodic amorphous cells of about 72 metal atoms that a learned potential quenched and r²SCAN relaxed. r²SCAN found the structures, and the hybrids are single points there. DD-PBE0 has 1/ε∞ of exact exchange, and HISS is a double range-separated hybrid. \"HSE06, relaxed\" is no single point, but has each structure converged again in HSE06. At each charge DFT relaxed starting structures about the site, and for a full shell that stayed there a learned potential proposed more. The lowest form at the site was taken, which needn't be the lowest in the cell. Where hops were searched, it then settled, step by step, into any lower minimum that it reaches with its electrons kept, either over less than 0.2 eV or, if that minimum is no hop away, by a way no higher than its lowest hop. Values are for the settled form unless they say otherwise. At charge 0 only forms with both H on metals were searched, and others may lie lower. At +2, which was searched less widely, the pair is H₂, or one H on metal with a hydroxyl near it. A formation energy has the Fermi level at the conduction edge, counts O from ½O₂ and H from ½H₂ at rest, and has Kumagai and Oba's correction for a charge's images. A level (q/q′) is the Fermi level at which those charges tie. Levels are counted from the same method's conduction edge in the perfect cell, with its atoms at rest, so a negative one is in the gap and a positive one in the band. A site that has no such form, as one that traps nothing, has no value. Two sites of a cell that give the same values, as where they lead to one form, count once. The methods share their sites, so they can agree on a difference that is only the sites' scatter, and the margin is only about one standard error of a difference. From each method's conduction edge, 29 levels lay on average 0.57 eV higher in r²SCAN than in the RPA with G₀W₀'s edge, and 0.40 higher in HSE06 (19 and 14% of G₀W₀'s gap). DD-PBE0's and HISS's differed from the RPA's by 2 and 5% of it (root mean squares), though their gaps are 17% wider. In a larger sample r²SCAN's offset from the RPA was about 60% greater in Ga₂O₃ than in In-rich films, and HSE06's 35% (from seven and eight levels), so both probably understate a fall in levels with Ga. Shallow forms may ionise in a larger cell, and are commonest in films with little Ga. We found no measured thermodynamic level or formation energy of this defect in an amorphous film, so those and their trends with composition are unchecked. HSE06's gap of amorphous InGaZnO₄ is 21% under measured ones, and DD-PBE0's and HISS's are 8 to 9% over."], "members": [{"member": "In:Ga:Zn = 1:0:2, cooled at 10 K/ps", "note": "Over 7 of 7 sites, with a standard error of about 0.11.", "r²SCAN": 1.74, "HSE06": 1.89, "DD-PBE0": 2.5, "HISS": 2.78, "HSE06, relaxed": 1.95}, {"member": "In:Ga:Zn = 1:1:4, cooled at 10 K/ps", "note": "Over 5 of 6 sites, with a standard error of about 0.15.", "r²SCAN": 2.52, "HSE06": 2.81, "DD-PBE0": 3.6, "HISS": 3.73, "HSE06, relaxed": 2.86}, {"member": "In:Ga:Zn = 0:1:2, cooled at 30 K/ps", "note": "Over 7 of 7 sites, with a standard error of about 0.24.", "r²SCAN": 3.31, "HSE06": 3.73, "DD-PBE0": 4.78, "HISS": 4.66, "HSE06, relaxed": 3.75}], "agreement": {"margin": 0.34, "all methods": {"on_each_member's_sign": {"agree": 3, "disagree": 0}, "on_each_pair's_order": {"agree": 3, "disagree": 0}}, "HSE06 against r²SCAN": {"on_each_member's_sign": {"agree": 3, "disagree": 0}, "on_each_pair's_order": {"agree": 3, "disagree": 0}, "mean_difference": 0.287, "mean_absolute_difference_as_percent_of_the_mean_size": 11.4, "mean_absolute_difference_in_changes_between_members_as_percent_of_their_mean_size": 17.2}, "DD-PBE0 against r²SCAN": {"on_each_member's_sign": {"agree": 3, "disagree": 0}, "on_each_pair's_order": {"agree": 3, "disagree": 0}, "mean_difference": 1.1, "mean_absolute_difference_as_percent_of_the_mean_size": 43.7, "mean_absolute_difference_in_changes_between_members_as_percent_of_their_mean_size": 45.2}, "HISS against r²SCAN": {"on_each_member's_sign": {"agree": 3, "disagree": 0}, "on_each_pair's_order": {"agree": 3, "disagree": 0}, "mean_difference": 1.2, "mean_absolute_difference_as_percent_of_the_mean_size": 47.6, "mean_absolute_difference_in_changes_between_members_as_percent_of_their_mean_size": 19.7}, "HSE06, relaxed against r²SCAN": {"on_each_member's_sign": {"agree": 3, "disagree": 0}, "on_each_pair's_order": {"agree": 3, "disagree": 0}, "mean_difference": 0.33, "mean_absolute_difference_as_percent_of_the_mean_size": 13.1, "mean_absolute_difference_in_changes_between_members_as_percent_of_their_mean_size": 14.6}}}, {"quantity": "the mean over sites of the formation energy at charge 0, in eV", "methods_and_checks": ["Plane-wave PAW DFT, in periodic amorphous cells of about 72 metal atoms that a learned potential quenched and r²SCAN relaxed. r²SCAN found the structures, and the hybrids are single points there. DD-PBE0 has 1/ε∞ of exact exchange, and HISS is a double range-separated hybrid. \"HSE06, relaxed\" is no single point, but has each structure converged again in HSE06. At each charge DFT relaxed starting structures about the site, and for a full shell that stayed there a learned potential proposed more. The lowest form at the site was taken, which needn't be the lowest in the cell. Where hops were searched, it then settled, step by step, into any lower minimum that it reaches with its electrons kept, either over less than 0.2 eV or, if that minimum is no hop away, by a way no higher than its lowest hop. Values are for the settled form unless they say otherwise. At charge 0 only forms with both H on metals were searched, and others may lie lower. At +2, which was searched less widely, the pair is H₂, or one H on metal with a hydroxyl near it. A formation energy has the Fermi level at the conduction edge, counts O from ½O₂ and H from ½H₂ at rest, and has Kumagai and Oba's correction for a charge's images. A level (q/q′) is the Fermi level at which those charges tie. Levels are counted from the same method's conduction edge in the perfect cell, with its atoms at rest, so a negative one is in the gap and a positive one in the band. A site that has no such form, as one that traps nothing, has no value. Two sites of a cell that give the same values, as where they lead to one form, count once. The methods share their sites, so they can agree on a difference that is only the sites' scatter, and the margin is only about one standard error of a difference. From each method's conduction edge, 29 levels lay on average 0.57 eV higher in r²SCAN than in the RPA with G₀W₀'s edge, and 0.40 higher in HSE06 (19 and 14% of G₀W₀'s gap). DD-PBE0's and HISS's differed from the RPA's by 2 and 5% of it (root mean squares), though their gaps are 17% wider. In a larger sample r²SCAN's offset from the RPA was about 60% greater in Ga₂O₃ than in In-rich films, and HSE06's 35% (from seven and eight levels), so both probably understate a fall in levels with Ga. Shallow forms may ionise in a larger cell, and are commonest in films with little Ga. We found no measured thermodynamic level or formation energy of this defect in an amorphous film, so those and their trends with composition are unchecked. HSE06's gap of amorphous InGaZnO₄ is 21% under measured ones, and DD-PBE0's and HISS's are 8 to 9% over."], "members": [{"member": "In:Ga:Zn = 1:0:2, cooled at 10 K/ps", "note": "Over 7 of 7 sites, with a standard error of about 0.23.", "r²SCAN": 3.54, "HSE06": 3.4, "DD-PBE0": 3.4, "HISS": 3.58, "HSE06, relaxed": 3.4}, {"member": "In:Ga:Zn = 1:1:4, cooled at 10 K/ps", "note": "Over 6 of 6 sites, with a standard error of about 0.17.", "r²SCAN": 3.74, "HSE06": 3.64, "DD-PBE0": 3.65, "HISS": 3.82, "HSE06, relaxed": 3.63}, {"member": "In:Ga:Zn = 0:1:2, cooled at 30 K/ps", "note": "Over 7 of 7 sites, with a standard error of about 0.15.", "r²SCAN": 3.7, "HSE06": 3.63, "DD-PBE0": 3.66, "HISS": 3.84, "HSE06, relaxed": 3.63}], "agreement": {"margin": 0.32, "all methods": {"on_each_member's_sign": {"agree": 3, "disagree": 0}, "on_each_pair's_order": {"agree": 0, "disagree": 0, "too_close_to_tell": 3}}, "HSE06 against r²SCAN": {"on_each_member's_sign": {"agree": 3, "disagree": 0}, "on_each_pair's_order": {"agree": 0, "disagree": 0, "too_close_to_tell": 3}, "mean_difference": -0.103, "mean_absolute_difference_as_percent_of_the_mean_size": 2.8, "mean_absolute_difference_in_changes_between_members_as_percent_of_their_mean_size": null}, "DD-PBE0 against r²SCAN": {"on_each_member's_sign": {"agree": 3, "disagree": 0}, "on_each_pair's_order": {"agree": 0, "disagree": 0, "too_close_to_tell": 3}, "mean_difference": -0.09, "mean_absolute_difference_as_percent_of_the_mean_size": 2.5, "mean_absolute_difference_in_changes_between_members_as_percent_of_their_mean_size": null}, "HISS against r²SCAN": {"on_each_member's_sign": {"agree": 3, "disagree": 0}, "on_each_pair's_order": {"agree": 0, "disagree": 0, "too_close_to_tell": 3}, "mean_difference": 0.0867, "mean_absolute_difference_as_percent_of_the_mean_size": 2.4, "mean_absolute_difference_in_changes_between_members_as_percent_of_their_mean_size": null}, "HSE06, relaxed against r²SCAN": {"on_each_member's_sign": {"agree": 3, "disagree": 0}, "on_each_pair's_order": {"agree": 0, "disagree": 0, "too_close_to_tell": 3}, "mean_difference": -0.107, "mean_absolute_difference_as_percent_of_the_mean_size": 2.9, "mean_absolute_difference_in_changes_between_members_as_percent_of_their_mean_size": null}}}, {"quantity": "the mean over sites of the energy of filling the same site's vacancy from H₂, from charge 0 to 0, for each H and with electrons at the conduction edge, in eV", "methods_and_checks": ["Plane-wave PAW DFT, in periodic amorphous cells of about 72 metal atoms that a learned potential quenched and r²SCAN relaxed. r²SCAN found the structures, and the hybrids are single points there. DD-PBE0 has 1/ε∞ of exact exchange, and HISS is a double range-separated hybrid. \"HSE06, relaxed\" is no single point, but has each structure converged again in HSE06. At each charge DFT relaxed starting structures about the site, and for a full shell that stayed there a learned potential proposed more. The lowest form at the site was taken, which needn't be the lowest in the cell. Where hops were searched, it then settled, step by step, into any lower minimum that it reaches with its electrons kept, either over less than 0.2 eV or, if that minimum is no hop away, by a way no higher than its lowest hop. Values are for the settled form unless they say otherwise. At charge 0 only forms with both H on metals were searched, and others may lie lower. At +2, which was searched less widely, the pair is H₂, or one H on metal with a hydroxyl near it. A formation energy has the Fermi level at the conduction edge, counts O from ½O₂ and H from ½H₂ at rest, and has Kumagai and Oba's correction for a charge's images. A level (q/q′) is the Fermi level at which those charges tie. Levels are counted from the same method's conduction edge in the perfect cell, with its atoms at rest, so a negative one is in the gap and a positive one in the band. A site that has no such form, as one that traps nothing, has no value. Two sites of a cell that give the same values, as where they lead to one form, count once. The methods share their sites, so they can agree on a difference that is only the sites' scatter, and the margin is only about one standard error of a difference. From each method's conduction edge, 29 levels lay on average 0.57 eV higher in r²SCAN than in the RPA with G₀W₀'s edge, and 0.40 higher in HSE06 (19 and 14% of G₀W₀'s gap). DD-PBE0's and HISS's differed from the RPA's by 2 and 5% of it (root mean squares), though their gaps are 17% wider. In a larger sample r²SCAN's offset from the RPA was about 60% greater in Ga₂O₃ than in In-rich films, and HSE06's 35% (from seven and eight levels), so both probably understate a fall in levels with Ga. Shallow forms may ionise in a larger cell, and are commonest in films with little Ga. We found no measured thermodynamic level or formation energy of this defect in an amorphous film, so those and their trends with composition are unchecked. HSE06's gap of amorphous InGaZnO₄ is 21% under measured ones, and DD-PBE0's and HISS's are 8 to 9% over."], "members": [{"member": "In:Ga:Zn = 1:0:2, cooled at 10 K/ps", "note": "Over 5 of 7 sites, with a standard error of about 0.03.", "r²SCAN": 0.34, "HSE06": 0.38, "DD-PBE0": 0.37, "HISS": 0.26, "HSE06, relaxed": 0.38}, {"member": "In:Ga:Zn = 1:1:4, cooled at 10 K/ps", "note": "Over 4 of 6 sites, with a standard error of about 0.11.", "r²SCAN": 0.02, "HSE06": 0.05, "DD-PBE0": 0.03, "HISS": -0.08, "HSE06, relaxed": 0.05}, {"member": "In:Ga:Zn = 0:1:2, cooled at 30 K/ps", "note": "Over 6 of 7 sites, with a standard error of about 0.10.", "r²SCAN": -0.03, "HSE06": 0.01, "DD-PBE0": -0.03, "HISS": -0.08, "HSE06, relaxed": 0.01}], "agreement": {"margin": 0.15, "all methods": {"on_each_member's_sign": {"agree": 1, "disagree": 0, "too_close_to_tell": 2}, "on_each_pair's_order": {"agree": 2, "disagree": 0, "too_close_to_tell": 1}}, "HSE06 against r²SCAN": {"on_each_member's_sign": {"agree": 1, "disagree": 0, "too_close_to_tell": 2}, "on_each_pair's_order": {"agree": 2, "disagree": 0, "too_close_to_tell": 1}, "mean_difference": 0.0367, "mean_absolute_difference_as_percent_of_the_mean_size": null, "mean_absolute_difference_in_changes_between_members_as_percent_of_their_mean_size": 2.7}, "DD-PBE0 against r²SCAN": {"on_each_member's_sign": {"agree": 1, "disagree": 0, "too_close_to_tell": 2}, "on_each_pair's_order": {"agree": 2, "disagree": 0, "too_close_to_tell": 1}, "mean_difference": 0.0133, "mean_absolute_difference_as_percent_of_the_mean_size": null, "mean_absolute_difference_in_changes_between_members_as_percent_of_their_mean_size": 8.1}, "HISS against r²SCAN": {"on_each_member's_sign": {"agree": 1, "disagree": 0, "too_close_to_tell": 2}, "on_each_pair's_order": {"agree": 2, "disagree": 0, "too_close_to_tell": 1}, "mean_difference": -0.0767, "mean_absolute_difference_as_percent_of_the_mean_size": null, "mean_absolute_difference_in_changes_between_members_as_percent_of_their_mean_size": 13.5}, "HSE06, relaxed against r²SCAN": {"on_each_member's_sign": {"agree": 1, "disagree": 0, "too_close_to_tell": 2}, "on_each_pair's_order": {"agree": 2, "disagree": 0, "too_close_to_tell": 1}, "mean_difference": 0.0367, "mean_absolute_difference_as_percent_of_the_mean_size": null, "mean_absolute_difference_in_changes_between_members_as_percent_of_their_mean_size": 2.7}}}, {"quantity": "the mean over sites of the energy of filling the same site's vacancy from H₂, from charge +2 to 0, for each H and with electrons at the conduction edge, in eV", "methods_and_checks": ["Plane-wave PAW DFT, in periodic amorphous cells of about 72 metal atoms that a learned potential quenched and r²SCAN relaxed. r²SCAN found the structures, and the hybrids are single points there. DD-PBE0 has 1/ε∞ of exact exchange, and HISS is a double range-separated hybrid. \"HSE06, relaxed\" is no single point, but has each structure converged again in HSE06. At each charge DFT relaxed starting structures about the site, and for a full shell that stayed there a learned potential proposed more. The lowest form at the site was taken, which needn't be the lowest in the cell. Where hops were searched, it then settled, step by step, into any lower minimum that it reaches with its electrons kept, either over less than 0.2 eV or, if that minimum is no hop away, by a way no higher than its lowest hop. Values are for the settled form unless they say otherwise. At charge 0 only forms with both H on metals were searched, and others may lie lower. At +2, which was searched less widely, the pair is H₂, or one H on metal with a hydroxyl near it. A formation energy has the Fermi level at the conduction edge, counts O from ½O₂ and H from ½H₂ at rest, and has Kumagai and Oba's correction for a charge's images. A level (q/q′) is the Fermi level at which those charges tie. Levels are counted from the same method's conduction edge in the perfect cell, with its atoms at rest, so a negative one is in the gap and a positive one in the band. A site that has no such form, as one that traps nothing, has no value. Two sites of a cell that give the same values, as where they lead to one form, count once. The methods share their sites, so they can agree on a difference that is only the sites' scatter, and the margin is only about one standard error of a difference. From each method's conduction edge, 29 levels lay on average 0.57 eV higher in r²SCAN than in the RPA with G₀W₀'s edge, and 0.40 higher in HSE06 (19 and 14% of G₀W₀'s gap). DD-PBE0's and HISS's differed from the RPA's by 2 and 5% of it (root mean squares), though their gaps are 17% wider. In a larger sample r²SCAN's offset from the RPA was about 60% greater in Ga₂O₃ than in In-rich films, and HSE06's 35% (from seven and eight levels), so both probably understate a fall in levels with Ga. Shallow forms may ionise in a larger cell, and are commonest in films with little Ga. We found no measured thermodynamic level or formation energy of this defect in an amorphous film, so those and their trends with composition are unchecked. HSE06's gap of amorphous InGaZnO₄ is 21% under measured ones, and DD-PBE0's and HISS's are 8 to 9% over."], "members": [{"member": "In:Ga:Zn = 1:0:2, cooled at 10 K/ps", "note": "Over 5 of 7 sites, with a standard error of about 0.27.", "r²SCAN": 0.37, "HSE06": 0.21, "DD-PBE0": -0.1, "HISS": -0.24, "HSE06, relaxed": 0.17}, {"member": "In:Ga:Zn = 1:1:4, cooled at 10 K/ps", "note": "Over 4 of 6 sites, with a standard error of about 0.10.", "r²SCAN": 0.05, "HSE06": -0.15, "DD-PBE0": -0.56, "HISS": -0.57, "HSE06, relaxed": -0.18}, {"member": "In:Ga:Zn = 0:1:2, cooled at 30 K/ps", "note": "Over 6 of 7 sites, with a standard error of about 0.14.", "r²SCAN": -0.18, "HSE06": -0.42, "DD-PBE0": -0.96, "HISS": -0.84, "HSE06, relaxed": -0.43}], "agreement": {"margin": 0.39, "all methods": {"on_each_member's_sign": {"agree": 0, "disagree": 0, "too_close_to_tell": 3}, "on_each_pair's_order": {"agree": 1, "disagree": 0, "too_close_to_tell": 2}}, "HSE06 against r²SCAN": {"on_each_member's_sign": {"agree": 0, "disagree": 0, "too_close_to_tell": 3}, "on_each_pair's_order": {"agree": 1, "disagree": 0, "too_close_to_tell": 2}, "mean_difference": -0.2, "mean_absolute_difference_as_percent_of_the_mean_size": null, "mean_absolute_difference_in_changes_between_members_as_percent_of_their_mean_size": null}, "DD-PBE0 against r²SCAN": {"on_each_member's_sign": {"agree": 0, "disagree": 0, "too_close_to_tell": 3}, "on_each_pair's_order": {"agree": 1, "disagree": 0, "too_close_to_tell": 2}, "mean_difference": -0.62, "mean_absolute_difference_as_percent_of_the_mean_size": null, "mean_absolute_difference_in_changes_between_members_as_percent_of_their_mean_size": null}, "HISS against r²SCAN": {"on_each_member's_sign": {"agree": 0, "disagree": 0, "too_close_to_tell": 3}, "on_each_pair's_order": {"agree": 1, "disagree": 0, "too_close_to_tell": 2}, "mean_difference": -0.63, "mean_absolute_difference_as_percent_of_the_mean_size": null, "mean_absolute_difference_in_changes_between_members_as_percent_of_their_mean_size": null}, "HSE06, relaxed against r²SCAN": {"on_each_member's_sign": {"agree": 0, "disagree": 0, "too_close_to_tell": 3}, "on_each_pair's_order": {"agree": 1, "disagree": 0, "too_close_to_tell": 2}, "mean_difference": -0.227, "mean_absolute_difference_as_percent_of_the_mean_size": null, "mean_absolute_difference_in_changes_between_members_as_percent_of_their_mean_size": null}}}, {"quantity": "the mean over sites of the barrier of the lowest hop found at charge 0 (H moves among the metals), in eV", "methods_and_checks": ["Plane-wave PAW DFT, in periodic amorphous cells of about 72 metal atoms that a learned potential quenched and r²SCAN relaxed. r²SCAN found the structures, and the hybrids are single points there. DD-PBE0 has 1/ε∞ of exact exchange, and HISS is a double range-separated hybrid. \"HSE06, relaxed\" is no single point, but has each structure converged again in HSE06. At each charge DFT relaxed starting structures about the site, and for a full shell that stayed there a learned potential proposed more. The lowest form at the site was taken, which needn't be the lowest in the cell. Where hops were searched, it then settled, step by step, into any lower minimum that it reaches with its electrons kept, either over less than 0.2 eV or, if that minimum is no hop away, by a way no higher than its lowest hop. Values are for the settled form unless they say otherwise. At charge 0 only forms with both H on metals were searched, and others may lie lower. At +2, which was searched less widely, the pair is H₂, or one H on metal with a hydroxyl near it. A hop moves an O or H by over 1.5 Å to another site, or changes what an H is bonded to. It keeps any trapped electrons at every minimum and saddle on its way, and in r²SCAN has a barrier back of at least 0.15 eV. Its barrier is r²SCAN's highest saddle over the start, with no zero-point energy or correction for images. Where it has several, those within 0.1 eV of that one were tested too, and some lower ones, as where its prefactor is large. Its rate adds the waiting time over any of them that lengthens the wait by a quarter or more in some method. An untested one may still be the slowest. A rate is along that one way, and counts no time in any minimum but the start. A hop's end may fall further. A single hop may be undone, so these aren't the activation energies of diffusion. A hop is a site's lowest of its sort in r²SCAN, even where the defect would sooner ionise. A site has no value where none of that sort was converged, and may have none where its search suggests a lower one, so those that have one needn't be typical. Nor has it one in a method in which the hop is shallow, with a filled level at its start or a counted saddle over the conduction edge or within 0.3 eV of it. Two sites of a cell that give the same values, as where they lead to one form, count once. The methods share their sites, so they can agree on a difference that is only the sites' scatter, and the margin is only about one standard error of a difference. Against the RPA at the same structures, 36 barriers of defects with H were on average 12% lower in r²SCAN, and 7 to 8% in HSE06 and DD-PBE0, while HISS's scattered by 12%. For 24 of bare vacancies, the root mean square difference was 5% in HSE06 and DD-PBE0, 10% in r²SCAN and 14% in HISS. Converged again in cells eight times as large, in r²SCAN at the lower cutoff, 61 barriers moved by 0.10 eV (root mean square; 12% of their mean), and most where the defect rearranges the film widely. Nine more had saddles whose filled level lay over r²SCAN's conduction edge or within 0.3 eV of it, and at least four of those ionised. Even with their electrons kept at the defect, the nine fell by 25% on average (17% in HSE06 at those structures), and two by over 75%. We found no measured barrier or rate that is known to be this defect's, so these values are unchecked. Models of films' anneals and transistors' drift that were built on like calculations have missed their tests against measurements."], "members": [{"member": "In:Ga:Zn = 1:0:2, cooled at 10 K/ps", "note": "Over 6 of 7 sites, with a standard error of about 0.14.", "r²SCAN": 0.65, "HSE06": 0.69, "DD-PBE0": 0.69, "HISS": 0.78, "HSE06, relaxed": 0.7}, {"member": "In:Ga:Zn = 1:1:4, cooled at 10 K/ps", "note": "Over 6 of 6 sites, with a standard error of about 0.20.", "r²SCAN": 0.75, "HSE06": 0.76, "DD-PBE0": 0.77, "HISS": 0.83, "HSE06, relaxed": 0.76}, {"member": "In:Ga:Zn = 0:1:2, cooled at 30 K/ps", "note": "Over 6 of 7 sites, with a standard error of about 0.13.", "r²SCAN": 0.59, "HSE06": 0.63, "DD-PBE0": 0.66, "HISS": 0.71, "HSE06, relaxed": 0.63}], "agreement": {"margin": 0.28, "all methods": {"on_each_member's_sign": {"agree": 3, "disagree": 0}, "on_each_pair's_order": {"agree": 0, "disagree": 0, "too_close_to_tell": 3}}, "HSE06 against r²SCAN": {"on_each_member's_sign": {"agree": 3, "disagree": 0}, "on_each_pair's_order": {"agree": 0, "disagree": 0, "too_close_to_tell": 3}, "mean_difference": 0.03, "mean_absolute_difference_as_percent_of_the_mean_size": 4.5, "mean_absolute_difference_in_changes_between_members_as_percent_of_their_mean_size": null}, "DD-PBE0 against r²SCAN": {"on_each_member's_sign": {"agree": 3, "disagree": 0}, "on_each_pair's_order": {"agree": 0, "disagree": 0, "too_close_to_tell": 3}, "mean_difference": 0.0433, "mean_absolute_difference_as_percent_of_the_mean_size": 6.5, "mean_absolute_difference_in_changes_between_members_as_percent_of_their_mean_size": null}, "HISS against r²SCAN": {"on_each_member's_sign": {"agree": 3, "disagree": 0}, "on_each_pair's_order": {"agree": 0, "disagree": 0, "too_close_to_tell": 3}, "mean_difference": 0.11, "mean_absolute_difference_as_percent_of_the_mean_size": 16.6, "mean_absolute_difference_in_changes_between_members_as_percent_of_their_mean_size": null}, "HSE06, relaxed against r²SCAN": {"on_each_member's_sign": {"agree": 3, "disagree": 0}, "on_each_pair's_order": {"agree": 0, "disagree": 0, "too_close_to_tell": 3}, "mean_difference": 0.0333, "mean_absolute_difference_as_percent_of_the_mean_size": 5.0, "mean_absolute_difference_in_changes_between_members_as_percent_of_their_mean_size": null}}}, {"quantity": "the mean over sites of log10 of the rate per second of the lowest hop found at charge 0 (H moves among the metals), at 400 °C", "methods_and_checks": ["Plane-wave PAW DFT, in periodic amorphous cells of about 72 metal atoms that a learned potential quenched and r²SCAN relaxed. r²SCAN found the structures, and the hybrids are single points there. DD-PBE0 has 1/ε∞ of exact exchange, and HISS is a double range-separated hybrid. \"HSE06, relaxed\" is no single point, but has each structure converged again in HSE06. At each charge DFT relaxed starting structures about the site, and for a full shell that stayed there a learned potential proposed more. The lowest form at the site was taken, which needn't be the lowest in the cell. Where hops were searched, it then settled, step by step, into any lower minimum that it reaches with its electrons kept, either over less than 0.2 eV or, if that minimum is no hop away, by a way no higher than its lowest hop. Values are for the settled form unless they say otherwise. At charge 0 only forms with both H on metals were searched, and others may lie lower. At +2, which was searched less widely, the pair is H₂, or one H on metal with a hydroxyl near it. A hop moves an O or H by over 1.5 Å to another site, or changes what an H is bonded to. It keeps any trapped electrons at every minimum and saddle on its way, and in r²SCAN has a barrier back of at least 0.15 eV. Its barrier is r²SCAN's highest saddle over the start, with no zero-point energy or correction for images. Where it has several, those within 0.1 eV of that one were tested too, and some lower ones, as where its prefactor is large. Its rate adds the waiting time over any of them that lengthens the wait by a quarter or more in some method. An untested one may still be the slowest. A rate is along that one way, and counts no time in any minimum but the start. A hop's end may fall further. A single hop may be undone, so these aren't the activation energies of diffusion. A hop is a site's lowest of its sort in r²SCAN, even where the defect would sooner ionise. A site has no value where none of that sort was converged, and may have none where its search suggests a lower one, so those that have one needn't be typical. Nor has it one in a method in which the hop is shallow, with a filled level at its start or a counted saddle over the conduction edge or within 0.3 eV of it. Rates are from harmonic transition-state theory with quantum modes and no thermal expansion, times Skodje and Truhlar's tunnelling factor for a parabolic barrier. A prefactor is one saddle's rate divided by exp(−barrier/kT), so it includes the zero-point energy, which the barrier leaves out. Every method's rate has r²SCAN's prefactor, in which any other mode within 15 cm⁻¹ of zero counts as 15. Two sites of a cell that give the same values, as where they lead to one form, count once. The methods share their sites, so they can agree on a difference that is only the sites' scatter, and the margin is only about one standard error of a difference. Against the RPA at the same structures, 36 barriers of defects with H were on average 12% lower in r²SCAN, and 7 to 8% in HSE06 and DD-PBE0, while HISS's scattered by 12%. For 24 of bare vacancies, the root mean square difference was 5% in HSE06 and DD-PBE0, 10% in r²SCAN and 14% in HISS. Converged again in cells eight times as large, in r²SCAN at the lower cutoff, 61 barriers moved by 0.10 eV (root mean square; 12% of their mean), and most where the defect rearranges the film widely. Nine more had saddles whose filled level lay over r²SCAN's conduction edge or within 0.3 eV of it, and at least four of those ionised. Even with their electrons kept at the defect, the nine fell by 25% on average (17% in HSE06 at those structures), and two by over 75%. We found no measured barrier or rate that is known to be this defect's, so these values are unchecked. Models of films' anneals and transistors' drift that were built on like calculations have missed their tests against measurements."], "members": [{"member": "In:Ga:Zn = 1:0:2, cooled at 10 K/ps", "note": "Over 6 of 7 sites, with a standard error of about 0.93.", "r²SCAN": 8.6, "HSE06": 8.3, "DD-PBE0": 8.3, "HISS": 7.7, "HSE06, relaxed": 8.3}, {"member": "In:Ga:Zn = 1:1:4, cooled at 10 K/ps", "note": "Over 6 of 6 sites, with a standard error of about 1.71.", "r²SCAN": 7.0, "HSE06": 6.9, "DD-PBE0": 6.9, "HISS": 6.4, "HSE06, relaxed": 6.9}, {"member": "In:Ga:Zn = 0:1:2, cooled at 30 K/ps", "note": "Over 6 of 7 sites, with a standard error of about 0.54.", "r²SCAN": 9.0, "HSE06": 8.7, "DD-PBE0": 8.5, "HISS": 8.2, "HSE06, relaxed": 8.7}], "agreement": {"margin": 2.42, "all methods": {"on_each_member's_sign": {"agree": 3, "disagree": 0}, "on_each_pair's_order": {"agree": 0, "disagree": 0, "too_close_to_tell": 3}}, "HSE06 against r²SCAN": {"on_each_member's_sign": {"agree": 3, "disagree": 0}, "on_each_pair's_order": {"agree": 0, "disagree": 0, "too_close_to_tell": 3}, "mean_difference": -0.233, "mean_absolute_difference_as_percent_of_the_mean_size": 2.8, "mean_absolute_difference_in_changes_between_members_as_percent_of_their_mean_size": null}, "DD-PBE0 against r²SCAN": {"on_each_member's_sign": {"agree": 3, "disagree": 0}, "on_each_pair's_order": {"agree": 0, "disagree": 0, "too_close_to_tell": 3}, "mean_difference": -0.3, "mean_absolute_difference_as_percent_of_the_mean_size": 3.7, "mean_absolute_difference_in_changes_between_members_as_percent_of_their_mean_size": null}, "HISS against r²SCAN": {"on_each_member's_sign": {"agree": 3, "disagree": 0}, "on_each_pair's_order": {"agree": 0, "disagree": 0, "too_close_to_tell": 3}, "mean_difference": -0.767, "mean_absolute_difference_as_percent_of_the_mean_size": 9.3, "mean_absolute_difference_in_changes_between_members_as_percent_of_their_mean_size": null}, "HSE06, relaxed against r²SCAN": {"on_each_member's_sign": {"agree": 3, "disagree": 0}, "on_each_pair's_order": {"agree": 0, "disagree": 0, "too_close_to_tell": 3}, "mean_difference": -0.233, "mean_absolute_difference_as_percent_of_the_mean_size": 2.8, "mean_absolute_difference_in_changes_between_members_as_percent_of_their_mean_size": null}}}, {"quantity": "the mean over sites of the barrier of the lowest hop found at charge 0 (from two H on metals to one H on metal and a hydroxyl), in eV", "methods_and_checks": ["Plane-wave PAW DFT, in periodic amorphous cells of about 72 metal atoms that a learned potential quenched and r²SCAN relaxed. r²SCAN found the structures, and the hybrids are single points there. DD-PBE0 has 1/ε∞ of exact exchange, and HISS is a double range-separated hybrid. \"HSE06, relaxed\" is no single point, but has each structure converged again in HSE06. At each charge DFT relaxed starting structures about the site, and for a full shell that stayed there a learned potential proposed more. The lowest form at the site was taken, which needn't be the lowest in the cell. Where hops were searched, it then settled, step by step, into any lower minimum that it reaches with its electrons kept, either over less than 0.2 eV or, if that minimum is no hop away, by a way no higher than its lowest hop. Values are for the settled form unless they say otherwise. At charge 0 only forms with both H on metals were searched, and others may lie lower. At +2, which was searched less widely, the pair is H₂, or one H on metal with a hydroxyl near it. A hop moves an O or H by over 1.5 Å to another site, or changes what an H is bonded to. It keeps any trapped electrons at every minimum and saddle on its way, and in r²SCAN has a barrier back of at least 0.15 eV. Its barrier is r²SCAN's highest saddle over the start, with no zero-point energy or correction for images. Where it has several, those within 0.1 eV of that one were tested too, and some lower ones, as where its prefactor is large. Its rate adds the waiting time over any of them that lengthens the wait by a quarter or more in some method. An untested one may still be the slowest. A rate is along that one way, and counts no time in any minimum but the start. A hop's end may fall further. A single hop may be undone, so these aren't the activation energies of diffusion. A hop is a site's lowest of its sort in r²SCAN, even where the defect would sooner ionise. A site has no value where none of that sort was converged, and may have none where its search suggests a lower one, so those that have one needn't be typical. Nor has it one in a method in which the hop is shallow, with a filled level at its start or a counted saddle over the conduction edge or within 0.3 eV of it. Two sites of a cell that give the same values, as where they lead to one form, count once. The methods share their sites, so they can agree on a difference that is only the sites' scatter, and the margin is only about one standard error of a difference. Against the RPA at the same structures, 36 barriers of defects with H were on average 12% lower in r²SCAN, and 7 to 8% in HSE06 and DD-PBE0, while HISS's scattered by 12%. For 24 of bare vacancies, the root mean square difference was 5% in HSE06 and DD-PBE0, 10% in r²SCAN and 14% in HISS. Converged again in cells eight times as large, in r²SCAN at the lower cutoff, 61 barriers moved by 0.10 eV (root mean square; 12% of their mean), and most where the defect rearranges the film widely. Nine more had saddles whose filled level lay over r²SCAN's conduction edge or within 0.3 eV of it, and at least four of those ionised. Even with their electrons kept at the defect, the nine fell by 25% on average (17% in HSE06 at those structures), and two by over 75%. We found no measured barrier or rate that is known to be this defect's, so these values are unchecked. Models of films' anneals and transistors' drift that were built on like calculations have missed their tests against measurements."], "members": [{"member": "In:Ga:Zn = 1:0:2, cooled at 10 K/ps", "note": "Over 5 of 7 sites, with a standard error of about 0.15. In r²SCAN the hop is shallow at 2 of them, where a larger cell would probably lower its barrier.", "HSE06": 1.17, "DD-PBE0": 1.18, "HISS": 1.38, "HSE06, relaxed": 1.16}, {"member": "In:Ga:Zn = 1:1:4, cooled at 10 K/ps", "note": "Over 6 of 6 sites, with a standard error of about 0.11.", "r²SCAN": 1.41, "HSE06": 1.5, "DD-PBE0": 1.53, "HISS": 1.72, "HSE06, relaxed": 1.5}, {"member": "In:Ga:Zn = 0:1:2, cooled at 30 K/ps", "note": "Over 7 of 7 sites, with a standard error of about 0.13.", "r²SCAN": 1.45, "HSE06": 1.53, "DD-PBE0": 1.6, "HISS": 1.75, "HSE06, relaxed": 1.52}], "agreement": {"margin": 0.21, "all methods": {"on_each_member's_sign": {"agree": 3, "disagree": 0}, "on_each_pair's_order": {"agree": 2, "disagree": 0, "too_close_to_tell": 1}}, "DD-PBE0 against HSE06": {"on_each_member's_sign": {"agree": 3, "disagree": 0}, "on_each_pair's_order": {"agree": 2, "disagree": 0, "too_close_to_tell": 1}, "mean_difference": 0.0367, "mean_absolute_difference_as_percent_of_the_mean_size": 2.6, "mean_absolute_difference_in_changes_between_members_as_percent_of_their_mean_size": 16.7}, "HISS against HSE06": {"on_each_member's_sign": {"agree": 3, "disagree": 0}, "on_each_pair's_order": {"agree": 2, "disagree": 0, "too_close_to_tell": 1}, "mean_difference": 0.217, "mean_absolute_difference_as_percent_of_the_mean_size": 15.5, "mean_absolute_difference_in_changes_between_members_as_percent_of_their_mean_size": 2.8}, "HSE06, relaxed against HSE06": {"on_each_member's_sign": {"agree": 3, "disagree": 0}, "on_each_pair's_order": {"agree": 2, "disagree": 0, "too_close_to_tell": 1}, "mean_difference": -0.00667, "mean_absolute_difference_as_percent_of_the_mean_size": 0.5, "mean_absolute_difference_in_changes_between_members_as_percent_of_their_mean_size": 2.8}, "r²SCAN against HSE06": {"on_each_member's_sign": {"agree": 2, "disagree": 0}, "on_each_pair's_order": {"agree": 0, "disagree": 0, "too_close_to_tell": 1}, "mean_difference": -0.085, "mean_absolute_difference_as_percent_of_the_mean_size": 5.6, "mean_absolute_difference_in_changes_between_members_as_percent_of_their_mean_size": null}}}, {"quantity": "the mean over sites of log10 of the rate per second of the lowest hop found at charge 0 (from two H on metals to one H on metal and a hydroxyl), at 400 °C", "methods_and_checks": ["Plane-wave PAW DFT, in periodic amorphous cells of about 72 metal atoms that a learned potential quenched and r²SCAN relaxed. r²SCAN found the structures, and the hybrids are single points there. DD-PBE0 has 1/ε∞ of exact exchange, and HISS is a double range-separated hybrid. \"HSE06, relaxed\" is no single point, but has each structure converged again in HSE06. At each charge DFT relaxed starting structures about the site, and for a full shell that stayed there a learned potential proposed more. The lowest form at the site was taken, which needn't be the lowest in the cell. Where hops were searched, it then settled, step by step, into any lower minimum that it reaches with its electrons kept, either over less than 0.2 eV or, if that minimum is no hop away, by a way no higher than its lowest hop. Values are for the settled form unless they say otherwise. At charge 0 only forms with both H on metals were searched, and others may lie lower. At +2, which was searched less widely, the pair is H₂, or one H on metal with a hydroxyl near it. A hop moves an O or H by over 1.5 Å to another site, or changes what an H is bonded to. It keeps any trapped electrons at every minimum and saddle on its way, and in r²SCAN has a barrier back of at least 0.15 eV. Its barrier is r²SCAN's highest saddle over the start, with no zero-point energy or correction for images. Where it has several, those within 0.1 eV of that one were tested too, and some lower ones, as where its prefactor is large. Its rate adds the waiting time over any of them that lengthens the wait by a quarter or more in some method. An untested one may still be the slowest. A rate is along that one way, and counts no time in any minimum but the start. A hop's end may fall further. A single hop may be undone, so these aren't the activation energies of diffusion. A hop is a site's lowest of its sort in r²SCAN, even where the defect would sooner ionise. A site has no value where none of that sort was converged, and may have none where its search suggests a lower one, so those that have one needn't be typical. Nor has it one in a method in which the hop is shallow, with a filled level at its start or a counted saddle over the conduction edge or within 0.3 eV of it. Rates are from harmonic transition-state theory with quantum modes and no thermal expansion, times Skodje and Truhlar's tunnelling factor for a parabolic barrier. A prefactor is one saddle's rate divided by exp(−barrier/kT), so it includes the zero-point energy, which the barrier leaves out. Every method's rate has r²SCAN's prefactor, in which any other mode within 15 cm⁻¹ of zero counts as 15. Two sites of a cell that give the same values, as where they lead to one form, count once. The methods share their sites, so they can agree on a difference that is only the sites' scatter, and the margin is only about one standard error of a difference. Against the RPA at the same structures, 36 barriers of defects with H were on average 12% lower in r²SCAN, and 7 to 8% in HSE06 and DD-PBE0, while HISS's scattered by 12%. For 24 of bare vacancies, the root mean square difference was 5% in HSE06 and DD-PBE0, 10% in r²SCAN and 14% in HISS. Converged again in cells eight times as large, in r²SCAN at the lower cutoff, 61 barriers moved by 0.10 eV (root mean square; 12% of their mean), and most where the defect rearranges the film widely. Nine more had saddles whose filled level lay over r²SCAN's conduction edge or within 0.3 eV of it, and at least four of those ionised. Even with their electrons kept at the defect, the nine fell by 25% on average (17% in HSE06 at those structures), and two by over 75%. We found no measured barrier or rate that is known to be this defect's, so these values are unchecked. Models of films' anneals and transistors' drift that were built on like calculations have missed their tests against measurements."], "members": [{"member": "In:Ga:Zn = 1:0:2, cooled at 10 K/ps", "note": "Over 5 of 7 sites, with a standard error of about 1.07. In r²SCAN the hop is shallow at 2 of them, where a larger cell would probably lower its barrier.", "HSE06": 4.9, "DD-PBE0": 4.9, "HISS": 3.3, "HSE06, relaxed": 5.0}, {"member": "In:Ga:Zn = 1:1:4, cooled at 10 K/ps", "note": "Over 6 of 6 sites, with a standard error of about 0.83.", "r²SCAN": 3.0, "HSE06": 2.3, "DD-PBE0": 2.1, "HISS": 0.7, "HSE06, relaxed": 2.3}, {"member": "In:Ga:Zn = 0:1:2, cooled at 30 K/ps", "note": "Over 7 of 7 sites, with a standard error of about 1.03.", "r²SCAN": 2.9, "HSE06": 2.3, "DD-PBE0": 1.8, "HISS": 0.6, "HSE06, relaxed": 2.4}], "agreement": {"margin": 1.52, "all methods": {"on_each_member's_sign": {"agree": 1, "disagree": 0, "too_close_to_tell": 2}, "on_each_pair's_order": {"agree": 2, "disagree": 0, "too_close_to_tell": 1}}, "DD-PBE0 against HSE06": {"on_each_member's_sign": {"agree": 3, "disagree": 0}, "on_each_pair's_order": {"agree": 2, "disagree": 0, "too_close_to_tell": 1}, "mean_difference": -0.233, "mean_absolute_difference_as_percent_of_the_mean_size": 7.4, "mean_absolute_difference_in_changes_between_members_as_percent_of_their_mean_size": 19.2}, "HISS against HSE06": {"on_each_member's_sign": {"agree": 1, "disagree": 0, "too_close_to_tell": 2}, "on_each_pair's_order": {"agree": 2, "disagree": 0, "too_close_to_tell": 1}, "mean_difference": -1.63, "mean_absolute_difference_as_percent_of_the_mean_size": 51.6, "mean_absolute_difference_in_changes_between_members_as_percent_of_their_mean_size": 3.8}, "HSE06, relaxed against HSE06": {"on_each_member's_sign": {"agree": 3, "disagree": 0}, "on_each_pair's_order": {"agree": 2, "disagree": 0, "too_close_to_tell": 1}, "mean_difference": 0.0667, "mean_absolute_difference_as_percent_of_the_mean_size": 2.1, "mean_absolute_difference_in_changes_between_members_as_percent_of_their_mean_size": 3.8}, "r²SCAN against HSE06": {"on_each_member's_sign": {"agree": 2, "disagree": 0}, "on_each_pair's_order": {"agree": 0, "disagree": 0, "too_close_to_tell": 1}, "mean_difference": 0.65, "mean_absolute_difference_as_percent_of_the_mean_size": 28.3, "mean_absolute_difference_in_changes_between_members_as_percent_of_their_mean_size": null}}}, {"quantity": "the mean over sites of the barrier of the lowest hop found at charge 0 (from two H on metals to H₂), in eV", "methods_and_checks": ["Plane-wave PAW DFT, in periodic amorphous cells of about 72 metal atoms that a learned potential quenched and r²SCAN relaxed. r²SCAN found the structures, and the hybrids are single points there. DD-PBE0 has 1/ε∞ of exact exchange, and HISS is a double range-separated hybrid. \"HSE06, relaxed\" is no single point, but has each structure converged again in HSE06. At each charge DFT relaxed starting structures about the site, and for a full shell that stayed there a learned potential proposed more. The lowest form at the site was taken, which needn't be the lowest in the cell. Where hops were searched, it then settled, step by step, into any lower minimum that it reaches with its electrons kept, either over less than 0.2 eV or, if that minimum is no hop away, by a way no higher than its lowest hop. Values are for the settled form unless they say otherwise. At charge 0 only forms with both H on metals were searched, and others may lie lower. At +2, which was searched less widely, the pair is H₂, or one H on metal with a hydroxyl near it. A hop moves an O or H by over 1.5 Å to another site, or changes what an H is bonded to. It keeps any trapped electrons at every minimum and saddle on its way, and in r²SCAN has a barrier back of at least 0.15 eV. Its barrier is r²SCAN's highest saddle over the start, with no zero-point energy or correction for images. Where it has several, those within 0.1 eV of that one were tested too, and some lower ones, as where its prefactor is large. Its rate adds the waiting time over any of them that lengthens the wait by a quarter or more in some method. An untested one may still be the slowest. A rate is along that one way, and counts no time in any minimum but the start. A hop's end may fall further. A single hop may be undone, so these aren't the activation energies of diffusion. A hop is a site's lowest of its sort in r²SCAN, even where the defect would sooner ionise. A site has no value where none of that sort was converged, and may have none where its search suggests a lower one, so those that have one needn't be typical. Nor has it one in a method in which the hop is shallow, with a filled level at its start or a counted saddle over the conduction edge or within 0.3 eV of it. Two sites of a cell that give the same values, as where they lead to one form, count once. The methods share their sites, so they can agree on a difference that is only the sites' scatter, and the margin is only about one standard error of a difference. Against the RPA at the same structures, 36 barriers of defects with H were on average 12% lower in r²SCAN, and 7 to 8% in HSE06 and DD-PBE0, while HISS's scattered by 12%. For 24 of bare vacancies, the root mean square difference was 5% in HSE06 and DD-PBE0, 10% in r²SCAN and 14% in HISS. Converged again in cells eight times as large, in r²SCAN at the lower cutoff, 61 barriers moved by 0.10 eV (root mean square; 12% of their mean), and most where the defect rearranges the film widely. Nine more had saddles whose filled level lay over r²SCAN's conduction edge or within 0.3 eV of it, and at least four of those ionised. Even with their electrons kept at the defect, the nine fell by 25% on average (17% in HSE06 at those structures), and two by over 75%. We found no measured barrier or rate that is known to be this defect's, so these values are unchecked. Models of films' anneals and transistors' drift that were built on like calculations have missed their tests against measurements."], "members": [{"member": "In:Ga:Zn = 1:1:4, cooled at 10 K/ps", "note": "Over 6 of 6 sites, with a standard error of about 0.13. In r²SCAN the hop is shallow at 2 of them, where a larger cell would probably lower its barrier.", "HSE06": 1.64, "DD-PBE0": 1.69, "HISS": 1.87, "HSE06, relaxed": 1.64}, {"member": "In:Ga:Zn = 0:1:2, cooled at 30 K/ps", "note": "Over 7 of 7 sites, with a standard error of about 0.16.", "r²SCAN": 1.4, "HSE06": 1.53, "DD-PBE0": 1.63, "HISS": 1.75, "HSE06, relaxed": 1.53}], "agreement": {"margin": 0.22, "all methods": {"on_each_member's_sign": {"agree": 2, "disagree": 0}, "on_each_pair's_order": {"agree": 0, "disagree": 0, "too_close_to_tell": 1}}, "DD-PBE0 against HSE06": {"on_each_member's_sign": {"agree": 2, "disagree": 0}, "on_each_pair's_order": {"agree": 0, "disagree": 0, "too_close_to_tell": 1}, "mean_difference": 0.075, "mean_absolute_difference_as_percent_of_the_mean_size": 4.7, "mean_absolute_difference_in_changes_between_members_as_percent_of_their_mean_size": null}, "HISS against HSE06": {"on_each_member's_sign": {"agree": 2, "disagree": 0}, "on_each_pair's_order": {"agree": 0, "disagree": 0, "too_close_to_tell": 1}, "mean_difference": 0.225, "mean_absolute_difference_as_percent_of_the_mean_size": 14.2, "mean_absolute_difference_in_changes_between_members_as_percent_of_their_mean_size": null}, "HSE06, relaxed against HSE06": {"on_each_member's_sign": {"agree": 2, "disagree": 0}, "on_each_pair's_order": {"agree": 0, "disagree": 0, "too_close_to_tell": 1}, "mean_difference": 0.0, "mean_absolute_difference_as_percent_of_the_mean_size": 0.0, "mean_absolute_difference_in_changes_between_members_as_percent_of_their_mean_size": null}}}, {"quantity": "the mean over sites of log10 of the rate per second of the lowest hop found at charge 0 (from two H on metals to H₂), at 400 °C", "methods_and_checks": ["Plane-wave PAW DFT, in periodic amorphous cells of about 72 metal atoms that a learned potential quenched and r²SCAN relaxed. r²SCAN found the structures, and the hybrids are single points there. DD-PBE0 has 1/ε∞ of exact exchange, and HISS is a double range-separated hybrid. \"HSE06, relaxed\" is no single point, but has each structure converged again in HSE06. At each charge DFT relaxed starting structures about the site, and for a full shell that stayed there a learned potential proposed more. The lowest form at the site was taken, which needn't be the lowest in the cell. Where hops were searched, it then settled, step by step, into any lower minimum that it reaches with its electrons kept, either over less than 0.2 eV or, if that minimum is no hop away, by a way no higher than its lowest hop. Values are for the settled form unless they say otherwise. At charge 0 only forms with both H on metals were searched, and others may lie lower. At +2, which was searched less widely, the pair is H₂, or one H on metal with a hydroxyl near it. A hop moves an O or H by over 1.5 Å to another site, or changes what an H is bonded to. It keeps any trapped electrons at every minimum and saddle on its way, and in r²SCAN has a barrier back of at least 0.15 eV. Its barrier is r²SCAN's highest saddle over the start, with no zero-point energy or correction for images. Where it has several, those within 0.1 eV of that one were tested too, and some lower ones, as where its prefactor is large. Its rate adds the waiting time over any of them that lengthens the wait by a quarter or more in some method. An untested one may still be the slowest. A rate is along that one way, and counts no time in any minimum but the start. A hop's end may fall further. A single hop may be undone, so these aren't the activation energies of diffusion. A hop is a site's lowest of its sort in r²SCAN, even where the defect would sooner ionise. A site has no value where none of that sort was converged, and may have none where its search suggests a lower one, so those that have one needn't be typical. Nor has it one in a method in which the hop is shallow, with a filled level at its start or a counted saddle over the conduction edge or within 0.3 eV of it. Rates are from harmonic transition-state theory with quantum modes and no thermal expansion, times Skodje and Truhlar's tunnelling factor for a parabolic barrier. A prefactor is one saddle's rate divided by exp(−barrier/kT), so it includes the zero-point energy, which the barrier leaves out. Every method's rate has r²SCAN's prefactor, in which any other mode within 15 cm⁻¹ of zero counts as 15. Two sites of a cell that give the same values, as where they lead to one form, count once. The methods share their sites, so they can agree on a difference that is only the sites' scatter, and the margin is only about one standard error of a difference. Against the RPA at the same structures, 36 barriers of defects with H were on average 12% lower in r²SCAN, and 7 to 8% in HSE06 and DD-PBE0, while HISS's scattered by 12%. For 24 of bare vacancies, the root mean square difference was 5% in HSE06 and DD-PBE0, 10% in r²SCAN and 14% in HISS. Converged again in cells eight times as large, in r²SCAN at the lower cutoff, 61 barriers moved by 0.10 eV (root mean square; 12% of their mean), and most where the defect rearranges the film widely. Nine more had saddles whose filled level lay over r²SCAN's conduction edge or within 0.3 eV of it, and at least four of those ionised. Even with their electrons kept at the defect, the nine fell by 25% on average (17% in HSE06 at those structures), and two by over 75%. We found no measured barrier or rate that is known to be this defect's, so these values are unchecked. Models of films' anneals and transistors' drift that were built on like calculations have missed their tests against measurements."], "members": [{"member": "In:Ga:Zn = 1:1:4, cooled at 10 K/ps", "note": "Over 6 of 6 sites, with a standard error of about 1.31. In r²SCAN the hop is shallow at 2 of them, where a larger cell would probably lower its barrier.", "HSE06": 1.6, "DD-PBE0": 1.2, "HISS": -0.1, "HSE06, relaxed": 1.6}, {"member": "In:Ga:Zn = 0:1:2, cooled at 30 K/ps", "note": "Over 7 of 7 sites, with a standard error of about 0.94.", "r²SCAN": 3.1, "HSE06": 2.1, "DD-PBE0": 1.4, "HISS": 0.5, "HSE06, relaxed": 2.1}], "agreement": {"margin": 1.85, "all methods": {"on_each_member's_sign": {"agree": 0, "disagree": 0, "too_close_to_tell": 2}, "on_each_pair's_order": {"agree": 0, "disagree": 0, "too_close_to_tell": 1}}, "DD-PBE0 against HSE06": {"on_each_member's_sign": {"agree": 0, "disagree": 0, "too_close_to_tell": 2}, "on_each_pair's_order": {"agree": 0, "disagree": 0, "too_close_to_tell": 1}, "mean_difference": -0.55, "mean_absolute_difference_as_percent_of_the_mean_size": null, "mean_absolute_difference_in_changes_between_members_as_percent_of_their_mean_size": null}, "HISS against HSE06": {"on_each_member's_sign": {"agree": 0, "disagree": 0, "too_close_to_tell": 2}, "on_each_pair's_order": {"agree": 0, "disagree": 0, "too_close_to_tell": 1}, "mean_difference": -1.65, "mean_absolute_difference_as_percent_of_the_mean_size": null, "mean_absolute_difference_in_changes_between_members_as_percent_of_their_mean_size": null}, "HSE06, relaxed against HSE06": {"on_each_member's_sign": {"agree": 1, "disagree": 0, "too_close_to_tell": 1}, "on_each_pair's_order": {"agree": 0, "disagree": 0, "too_close_to_tell": 1}, "mean_difference": 0.0, "mean_absolute_difference_as_percent_of_the_mean_size": null, "mean_absolute_difference_in_changes_between_members_as_percent_of_their_mean_size": null}}}]}